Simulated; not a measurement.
{"formula": "Na5Cr(PO4)2F2", "space_group": "P-3", "property": "effective masses", "method": {"name": "r²SCAN+U without spin–orbit coupling or phonons, as the bare bands' conductivity masses, averaged over each edge's carriers at 300 K", "program": "The DFT code and BoltzTraP2 26.3.1"}, "notes": ["A carrier's mass is the harmonic mean over directions.", "The distance to the next band is the least at one k-point, among the states within 0.1 eV of the edge.", "A density-of-states mass is that of one band with both spins which would hold as many carriers.", "The moments are held in their order, which a real crystal may have lost at 300 K. Another order, even of nearly the same energy, can halve or double a heavy mass.", "Values are capped at 50 mₑ. A heavier mass is only rough, and the interpolation's noise can make it far too light.", "These masses can depend strongly on the U, and with the same U two codes differed by a quarter in one of our tests. Real carriers in such a crystal may hop as small polarons, which are left out.", "Coordinates of k are in the reciprocal axes of the conventional cell.", "The remaining notes are on the crystal's structure and ground state.", "A measured crystal that otherwise matches it is reported with a distortion to a lower symmetry, which the calculated one lacks.", "In our tests on oxides, the gap in r²SCAN with a U missed measured ones by 0.5 eV on average, and was about as often too wide as too narrow.", "r²SCAN+U can choose the wrong magnetic order, or give one to a crystal that really has none."], "caution": "Some of these results are doubtful; see the notes after them.", "values": {"electron_mass_mₑ": "over 50", "electron_masses_by_direction_mₑ": {"in the ab plane": "over 50", "along c": "over 50"}, "electron_density_of_states_mass_mₑ": 20, "effective_density_of_conduction_states_at_300_K_per_cm3": 2.2e+21, "conduction_bottom_at": "Γ", "distance_to_the_next_conduction_band_of_its_spin_eV": 0.0, "distance_to_the_conduction_bottom_of_the_other_spin_eV": 0.74, "hole_mass_mₑ": 31, "hole_masses_by_direction_mₑ": {"in the ab plane": 25, "along c": "over 50"}, "hole_density_of_states_mass_mₑ": 12, "effective_density_of_valence_states_at_300_K_per_cm3": 1e+21, "valence_top_at": "near k = (0.58, −0.25, 0.29)", "distance_to_the_next_valence_band_of_its_spin_eV": 0.0, "distance_to_the_valence_top_of_the_other_spin_eV": 0.65}, "structure": {"cell": {"a": 10.545, "c": 6.651}, "sites": [["Na", "1a", 0, 0, 0], ["Na", "1b", 0, 0, 0.5], ["Na", "2d", "1/3", "2/3", 0.0732], ["Na", "2d", "1/3", "2/3", 0.5082], ["Na", "3e", 0.5, 0, 0], ["Na", "6g", 0.1427, 0.3152, 0.2611], ["Cr", "3f", 0.5, 0, 0.5], ["P", "6g", 0.1832, 0.369, 0.7511], ["O", "6g", 0.0735, 0.6519, 0.7128], ["O", "6g", 0.0932, 0.2012, 0.7445], ["O", "6g", 0.1374, 0.434, 0.5741], ["O", "6g", 0.1711, 0.4311, 0.9521], ["F", "6g", 0.1404, 0.6236, 0.2983]], "relaxed_in": "r²SCAN+U (U = 1 eV on Cr)", "starting_structure": "a measured one from the Crystallography Open Database"}, "ground_state": {"method": "r²SCAN+U", "program": "dft", "energy_above_hull_meV_per_atom": 0, "magnetic_order": "ferromagnetic", "kind_of_order_is_decided_in_this_method": false}, "notes_on_the_results": {"notes": ["Electrons, whose edge lies at Γ: 230 mₑ in the ab plane and 780 along c, with a harmonic mean of 300. Their density-of-states mass, that of one band with both spins which would hold as many carriers as all their valleys do, is 19.6 mₑ. At the edge's own wavevector, the next band of its spin lies 0.03 eV higher. Among the states within 0.1 eV of the edge, that vertical distance falls to zero. The other spin's edge lies about 0.74 eV higher.", "Holes, whose edge lies at a point near k = (0.58, −0.25, 0.29): 24.6 mₑ in the ab plane and 68 along c, with a harmonic mean of 31.2. Their density-of-states mass, that of one band with both spins which would hold as many carriers as all their valleys do, is 12.0 mₑ. At the edge's own wavevector, the next band of its spin lies 0.11 eV lower. Among the states within 0.1 eV of the edge, that vertical distance falls to zero. The other spin's edge lies about 0.65 eV lower.", "HSE06 puts the conduction bottom at A, so the electrons' masses may differ from these.", "The interpolation failed our checks on a uniform k-mesh of 112 points, so these masses are from one of 243, with any finer points near the band edges.", "The remaining notes are on the crystal's structure and ground state.", "The crystal's relaxation began in space group P3 with 54 atoms in the primitive cell, and ended within 0.03 Å of the higher symmetry of space group P-3.", "The magnetic order is undecided, since the lowest states are too close to rank with confidence."], "on_the_method": {"known_error": "We have no test on magnets or on bands as narrow as its electrons' and holes', whose masses depend strongly on the functional and the U, and whose real carriers often hop as small polarons."}}, "run_times": {"this_property": ["r²SCAN+U single point with band energies, 16 runs (54 atoms, 72 k-points, spin-polarised): from 33 s (bands at 1 k-point) to 5.1 min (bands at 160 k-points) on 16 vCPUs, summing to 54 min.", "BoltzTraP2, band interpolation and Boltzmann transport, 2 runs (54 atoms, 12 bands): 5 s (58 irreducible k-points) and 8 s (454 irreducible k-points) on 4 vCPUs (AMD EPYC).", "Together these used 14 vCPU-hours."]}}